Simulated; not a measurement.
{"formula": "Hf3N", "space_group": "P6_322", "property": "Bader charges", "method": {"name": "r²SCAN, with Bader's analysis of the density", "program": "our DFT code", "known_error": "In our tests on over 100 crystals, our DFT code's and VASP's mean charges of an element differed by 0.01 e in the median, and by about 0.3 e at most, in perchlorates, where our DFT code's match a calculation with all the electrons."}, "notes": ["A Bader charge is not an oxidation state: in a salt it's usually smaller, and in an alloy it also counts how the atoms share the space.", "Our own script averages the atoms' charges, and gives any maximum of the density on a bond between two like atoms of a non-metal or metalloid to those atoms.", "Electrons between the atoms, as in an electride, count as an atom's unless the density has a maximum there.", "The values leave out spin–orbit coupling."], "structure": {"cell": {"a": 5.562, "c": 5.187}, "sites": [["Hf", "6g", 0.3464, 0, 0], ["N", "2c", "1/3", "2/3", 0.25]], "relaxed_in": "r²SCAN", "starting_structure": "a calculated one from the Alexandria database"}, "values": {"mean_charges_e": {"Hf": 0.67, "N": -2.02}, "mean_basin_volumes_Å3": {"Hf": 19.3, "N": 11.6}}, "ground_state": {"method": "r²SCAN", "program": "our DFT code", "energy_above_hull_meV_per_atom": 0, "magnetic_order": "none"}, "run_times": {"this_property": ["Our DFT code, r²SCAN single point with Bader charges (8 atoms, 810 k-points): 42 s on 4 vCPUs (AMD EPYC)."]}}